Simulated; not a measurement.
{"material": "amorphous Y₀.₆Si₀.₄O₁.₇ on GaN", "family": "amorphous insulators on GaN and silicon carbide", "design": {"channel": "GaN", "host": "Y", "guest": "Si", "share": 0.4, "nitrogen": 0}, "what": "one periodic stack of amorphous Y₀.₆Si₀.₄O₁.₇ and GaN(0001), with two interfaces", "formula": "Ga120Y24H18N120O77Si16", "method": "Quenched from the melt with the learned potential PET-MAD, and partly relaxed in r²SCAN with the channel's inner planes held. The barriers use this stack's line-up, HSE06 edges for the channel, and dielectric-dependent PBE0 edges for the vibrating glass. The channel is two mirrored halves, whose backs are capped with hydrogen and face each other across a gap.", "check_against_measurements": {"summary": "Barriers for holes were compared with 18 photoemission values from three groups, mostly of simple oxides on GaN. A change of insulator within one group's values was 0.63 eV off, against 1.03 eV for predicting no change, but among the metal oxides alone it was hardly better than predicting no change. Barriers for electrons failed the same check (1.6 eV off, no better than no change), and oxynitrides, the interface's own dipole and the other properties are unchecked.", "properties": {"barrier for holes": {"bar": "missed, with an error in a change of 0.63 eV, where 0.5 was allowed and predicting no change gives 1.03", "least_change_taken_as_resolved": "0.65 eV"}}, "failed": {"barrier for electrons": "an error in a change of 1.63 eV, against a bar of 0.50 and 1.60 for predicting no change"}}, "known_limit": "Against 12 measured cases on GaN and SiC, ten of this method's conduction edges were within about 0.8 eV, as often high as low. MgO's was about 3 eV too low, and that of an oxide of Al and Ti 1.5 eV too high. So a change in the barrier for electrons between insulators was no better than predicting none.", "caveats": ["By our own rule, a cell is partly crystallised if its cations' strongest Bragg peak is over half a perfect crystal's. Glassy ones have 0.15 to 0.4 of it, and some lie between.", "The hybrid's gaps of these glasses can miss those of real films by about 2 eV either way. Silica's is 9.9 eV against a measured 8.9 (Afanas'ev and Stesmans, 2000), and MgO's barriers on GaN are 2.3 eV for holes and 0.1 for electrons, against a measured 1.2 and 2.8 (Supardan and colleagues, 2019)."], "quench_ps": 13.8, "partly_crystallised": false, "strongest_bragg_peak_of_the_cations": 0.189, "barriers_ev": {"electrons": 2.474, "holes": 1.28}, "r2scan_gap_at_one_k_point_ev": 2.259, "largest_force_left_ev_angstrom": 0.074, "structure_from_learned_potential": {"lattice_angstrom": [[9.567, 5.524, 0.0], [-9.567, 5.524, 0.0], [0.0, 0.0, 46.09]], "sites_fractional": [["Ga", 0.0052, 0.5012, 0.6093], ["Ga", 0.1719, 0.8342, 0.6079], ["Ga", 0.9988, 0.9964, 0.6066], ["Ga", 0.1664, 0.3273, 0.6084], ["Ga", 0.3343, 0.6684, 0.6077], ["Ga", 0.3326, 0.164, 0.6099], ["Ga", 0.5018, 0.503, 0.6103], ["Ga", 0.6674, 0.834, 0.6108], ["Ga", 0.5032, 0.0016, 0.6074], ["Ga", 0.6685, 0.3357, 0.6103], ["Ga", 0.836, 0.6632, 0.6076], ["Ga", 0.834, 0.17, 0.6074], ["N", 0.1697, 0.6666, 0.5939], ["N", 0.3363, 0.0025, 0.5945], ["N", 0.1673, 0.1638, 0.594], ["N", 0.3333, 0.4978, 0.5962], ["N", 0.5038, 0.8336, 0.5946], ["N", 0.499, 0.3351, 0.5967], ["N", 0.668, 0.668, 0.5958], ["N", 0.8307, 0.9981, 0.5955], ["N", 0.6671, 0.1704, 0.5942], ["N", 0.836, 0.496, 0.5945], ["N", 0.0023, 0.8316, 0.5944], ["N", 0.005, 0.3344, 0.5945], ["Ga", 0.1667, 0.6663, 0.5521], ["Ga", 0.3337, 0.0007, 0.5524], ["Ga", 0.1673, 0.1666, 0.5521], ["Ga", 0.3334, 0.4994, 0.5529], ["Ga", 0.5011, 0.8336, 0.5524], ["Ga", 0.5, 0.3336, 0.5534], ["Ga", 0.6666, 0.6671, 0.5529], ["Ga", 0.8322, 0.9992, 0.5526], ["Ga", 0.6666, 0.1677, 0.5523], ["Ga", 0.8336, 0.4986, 0.5525], ["Ga", 0.0005, 0.8328, 0.5521], ["Ga", 0.001, 0.334, 0.5524], ["N", 0.0, 0.5, 0.5385], ["N", 0.1667, 0.8333, 0.5385], ["N", 0.0, 0.0, 0.5385], ["N", 0.1667, 0.3333, 0.5385], ["N", 0.3333, 0.6667, 0.5385], ["N", 0.3333, 0.1667, 0.5385], ["N", 0.5, 0.5, 0.5385], ["N", 0.6667, 0.8333, 0.5385], ["N", 0.5, 0.0, 0.5385], ["N", 0.6667, 0.3333, 0.5385], ["N", 0.8333, 0.6667, 0.5385], ["N", 0.8333, 0.1667, 0.5385], ["Ga", 0.0, 0.5, 0.4961], ["Ga", 0.1667, 0.8333, 0.4961], ["Ga", 0.0, 0.0, 0.4961], ["Ga", 0.1667, 0.3333, 0.4961], ["Ga", 0.3333, 0.6667, 0.4961], ["Ga", 0.3333, 0.1667, 0.4961], ["Ga", 0.5, 0.5, 0.4961], ["Ga", 0.6667, 0.8333, 0.4961], ["Ga", 0.5, 0.0, 0.4961], ["Ga", 0.6667, 0.3333, 0.4961], ["Ga", 0.8333, 0.6667, 0.4961], ["Ga", 0.8333, 0.1667, 0.4961], ["N", 0.1667, 0.6667, 0.4822], ["N", 0.3333, 1.0, 0.4822], ["N", 0.1667, 0.1667, 0.4822], ["N", 0.3333, 0.5, 0.4822], ["N", 0.5, 0.8333, 0.4822], ["N", 0.5, 0.3333, 0.4822], ["N", 0.6667, 0.6667, 0.4822], ["N", 0.8333, 1.0, 0.4822], ["N", 0.6667, 0.1667, 0.4822], ["N", 0.8333, 0.5, 0.4822], ["N", 0.0, 0.8333, 0.4822], ["N", 1.0, 0.3333, 0.4822], ["Ga", 0.1667, 0.6667, 0.4397], ["Ga", 0.3333, 1.0, 0.4397], ["Ga", 0.1667, 0.1667, 0.4397], ["Ga", 0.3333, 0.5, 0.4397], ["Ga", 0.5, 0.8333, 0.4397], ["Ga", 0.5, 0.3333, 0.4397], ["Ga", 0.6667, 0.6667, 0.4397], ["Ga", 0.8333, 1.0, 0.4397], ["Ga", 0.6667, 0.1667, 0.4397], ["Ga", 0.8333, 0.5, 0.4397], ["Ga", 0.0, 0.8333, 0.4397], ["Ga", 1.0, 0.3333, 0.4397], ["N", 0.0, 0.5, 0.4258], ["N", 0.1667, 0.8333, 0.4258], ["N", 0.0, 0.0, 0.4258], ["N", 0.1667, 0.3333, 0.4258], ["N", 0.3333, 0.6667, 0.4258], ["N", 0.3333, 0.1667, 0.4258], ["N", 0.5, 0.5, 0.4258], ["N", 0.6667, 0.8333, 0.4258], ["N", 0.5, 0.0, 0.4258], ["N", 0.6667, 0.3333, 0.4258], ["N", 0.8333, 0.6667, 0.4258], ["N", 0.8333, 0.1667, 0.4258], ["Ga", 0.0, 0.5, 0.3834], ["Ga", 0.1667, 0.8333, 0.3834], ["Ga", 0.0, 0.0, 0.3834], ["Ga", 0.1667, 0.3333, 0.3834], ["Ga", 0.3333, 0.6667, 0.3834], ["Ga", 0.3333, 0.1667, 0.3834], ["Ga", 0.5, 0.5, 0.3834], ["Ga", 0.6667, 0.8333, 0.3834], ["Ga", 0.5, 0.0, 0.3834], ["Ga", 0.6667, 0.3333, 0.3834], ["Ga", 0.8333, 0.6667, 0.3834], ["Ga", 0.8333, 0.1667, 0.3834], ["N", 0.1667, 0.6667, 0.3695], ["N", 0.3333, 1.0, 0.3695], ["N", 0.1667, 0.1667, 0.3695], ["N", 0.3333, 0.5, 0.3695], ["N", 0.5, 0.8333, 0.3695], ["N", 0.5, 0.3333, 0.3695], ["N", 0.6667, 0.6667, 0.3695], ["N", 0.8333, 1.0, 0.3695], ["N", 0.6667, 0.1667, 0.3695], ["N", 0.8333, 0.5, 0.3695], ["N", 0.0, 0.8333, 0.3695], ["N", 1.0, 0.3333, 0.3695], ["H", 0.3333, 1.0, 0.3473], ["H", 0.1667, 0.1667, 0.3473], ["H", 0.3333, 0.5, 0.3473], ["H", 0.5, 0.8333, 0.3473], ["H", 0.6667, 0.6667, 0.3473], ["H", 0.6667, 0.1667, 0.3473], ["H", 0.8333, 0.5, 0.3473], ["H", 0.0, 0.8333, 0.3473], ["H", 1.0, 0.3333, 0.3473], ["Ga", 0.0039, 0.4986, 0.0007], ["Ga", 0.1732, 0.8328, 0.9996], ["Ga", 0.0012, 0.0029, 0.9991], ["Ga", 0.1691, 0.3339, 0.0039], ["Ga", 0.3307, 0.6598, 0.0004], ["Ga", 0.3329, 0.1707, 0.9946], ["Ga", 0.5026, 0.499, 0.0018], ["Ga", 0.6611, 0.8324, 1.0], ["Ga", 0.5008, 0.001, 0.0006], ["Ga", 0.6632, 0.331, 0.0028], ["Ga", 0.8337, 0.6699, 0.0007], ["Ga", 0.835, 0.1688, 0.0008], ["N", 0.1683, 0.6661, 0.0147], ["N", 0.3363, 0.0063, 0.012], ["N", 0.1684, 0.164, 0.0138], ["N", 0.3371, 0.4995, 0.0165], ["N", 0.4956, 0.8327, 0.0136], ["N", 0.4965, 0.33, 0.0142], ["N", 0.6671, 0.6693, 0.014], ["N", 0.8311, 0.9985, 0.0132], ["N", 0.6665, 0.1649, 0.0151], ["N", 0.8342, 0.5009, 0.0128], ["N", 0.0047, 0.8354, 0.0125], ["N", 0.0001, 0.3316, 0.0152], ["Ga", 0.1675, 0.6669, 0.0565], ["Ga", 0.334, 0.0021, 0.0553], ["Ga", 0.1678, 0.1657, 0.056], ["Ga", 0.3342, 0.5005, 0.0575], ["Ga", 0.4992, 0.8332, 0.0562], ["Ga", 0.4978, 0.3318, 0.0563], ["Ga", 0.6664, 0.667, 0.0565], ["Ga", 0.8334, 0.9999, 0.056], ["Ga", 0.6666, 0.1658, 0.057], ["Ga", 0.834, 0.5004, 0.0562], ["Ga", 0.0015, 0.8343, 0.0557], ["Ga", 0.9999, 0.3331, 0.0571], ["N", 0.0, 0.5, 0.0702], ["N", 0.1667, 0.8333, 0.0702], ["N", 0.0, 0.0, 0.0702], ["N", 0.1667, 0.3333, 0.0702], ["N", 0.3333, 0.6667, 0.0702], ["N", 0.3333, 0.1667, 0.0702], ["N", 0.5, 0.5, 0.0702], ["N", 0.6667, 0.8333, 0.0702], ["N", 0.5, 0.0, 0.0702], ["N", 0.6667, 0.3333, 0.0702], ["N", 0.8333, 0.6667, 0.0702], ["N", 0.8333, 0.1667, 0.0702], ["Ga", 0.0, 0.5, 0.1127], ["Ga", 0.1667, 0.8333, 0.1127], ["Ga", 0.0, 0.0, 0.1127], ["Ga", 0.1667, 0.3333, 0.1127], ["Ga", 0.3333, 0.6667, 0.1127], ["Ga", 0.3333, 0.1667, 0.1127], ["Ga", 0.5, 0.5, 0.1127], ["Ga", 0.6667, 0.8333, 0.1127], ["Ga", 0.5, 0.0, 0.1127], ["Ga", 0.6667, 0.3333, 0.1127], ["Ga", 0.8333, 0.6667, 0.1127], ["Ga", 0.8333, 0.1667, 0.1127], ["N", 0.1667, 0.6667, 0.1266], ["N", 0.3333, 1.0, 0.1266], ["N", 0.1667, 0.1667, 0.1266], ["N", 0.3333, 0.5, 0.1266], ["N", 0.5, 0.8333, 0.1266], ["N", 0.5, 0.3333, 0.1266], ["N", 0.6667, 0.6667, 0.1266], ["N", 0.8333, 1.0, 0.1266], ["N", 0.6667, 0.1667, 0.1266], ["N", 0.8333, 0.5, 0.1266], ["N", 0.0, 0.8333, 0.1266], ["N", 1.0, 0.3333, 0.1266], ["Ga", 0.1667, 0.6667, 0.1691], ["Ga", 0.3333, 1.0, 0.1691], ["Ga", 0.1667, 0.1667, 0.1691], ["Ga", 0.3333, 0.5, 0.1691], ["Ga", 0.5, 0.8333, 0.1691], ["Ga", 0.5, 0.3333, 0.1691], ["Ga", 0.6667, 0.6667, 0.1691], ["Ga", 0.8333, 1.0, 0.1691], ["Ga", 0.6667, 0.1667, 0.1691], ["Ga", 0.8333, 0.5, 0.1691], ["Ga", 0.0, 0.8333, 0.1691], ["Ga", 1.0, 0.3333, 0.1691], ["N", 0.0, 0.5, 0.1829], ["N", 0.1667, 0.8333, 0.1829], ["N", 0.0, 0.0, 0.1829], ["N", 0.1667, 0.3333, 0.1829], ["N", 0.3333, 0.6667, 0.1829], ["N", 0.3333, 0.1667, 0.1829], ["N", 0.5, 0.5, 0.1829], ["N", 0.6667, 0.8333, 0.1829], ["N", 0.5, 0.0, 0.1829], ["N", 0.6667, 0.3333, 0.1829], ["N", 0.8333, 0.6667, 0.1829], ["N", 0.8333, 0.1667, 0.1829], ["Ga", 0.0, 0.5, 0.2254], ["Ga", 0.1667, 0.8333, 0.2254], ["Ga", 0.0, 0.0, 0.2254], ["Ga", 0.1667, 0.3333, 0.2254], ["Ga", 0.3333, 0.6667, 0.2254], ["Ga", 0.3333, 0.1667, 0.2254], ["Ga", 0.5, 0.5, 0.2254], ["Ga", 0.6667, 0.8333, 0.2254], ["Ga", 0.5, 0.0, 0.2254], ["Ga", 0.6667, 0.3333, 0.2254], ["Ga", 0.8333, 0.6667, 0.2254], ["Ga", 0.8333, 0.1667, 0.2254], ["N", 0.1667, 0.6667, 0.2393], ["N", 0.3333, 1.0, 0.2393], ["N", 0.1667, 0.1667, 0.2393], ["N", 0.3333, 0.5, 0.2393], ["N", 0.5, 0.8333, 0.2393], ["N", 0.5, 0.3333, 0.2393], ["N", 0.6667, 0.6667, 0.2393], ["N", 0.8333, 1.0, 0.2393], ["N", 0.6667, 0.1667, 0.2393], ["N", 0.8333, 0.5, 0.2393], ["N", 0.0, 0.8333, 0.2393], ["N", 1.0, 0.3333, 0.2393], ["H", 0.3333, 1.0, 0.2614], ["H", 0.1667, 0.1667, 0.2614], ["H", 0.3333, 0.5, 0.2614], ["H", 0.5, 0.8333, 0.2614], ["H", 0.6667, 0.6667, 0.2614], ["H", 0.6667, 0.1667, 0.2614], ["H", 0.8333, 0.5, 0.2614], ["H", 0.0, 0.8333, 0.2614], ["H", 1.0, 0.3333, 0.2614], ["O", 0.84, 0.6922, 0.7721], ["Y", 0.6762, 0.5089, 0.6786], ["Y", 0.0363, 0.064, 0.8551], ["Y", 0.2421, 0.9744, 0.8026], ["Y", 0.662, 0.1709, 0.674], ["O", 0.5128, 0.0038, 0.6469], ["O", 0.1421, 0.6488, 0.9147], ["O", 0.0002, 0.2394, 0.8471], ["O", 0.2436, 0.4735, 0.8495], ["O", 0.1345, 0.092, 0.8141], ["O", 0.8592, 0.7288, 0.6988], ["Y", 0.3199, 0.5461, 0.7354], ["O", 0.1917, 0.9416, 0.8547], ["O", 0.5245, 0.7085, 0.8612], ["Y", 0.9139, 0.5474, 0.7877], ["Si", 0.6719, 0.7763, 0.8442], ["Si", 0.7471, 0.5865, 0.8765], ["O", 0.8711, 0.092, 0.7838], ["O", 0.4588, 0.8924, 0.8072], ["Y", 0.8349, 0.1825, 0.8878], ["O", 0.1584, 0.0141, 0.7592], ["O", 0.4886, 0.4774, 0.9613], ["O", 0.5123, 0.5417, 0.6524], ["O", 0.2252, 0.8265, 0.962], ["O", 0.2852, 0.7265, 0.8555], ["Si", 0.4983, 0.6768, 0.6637], ["O", 0.0354, 0.5118, 0.6487], ["O", 0.2034, 0.3524, 0.9647], ["O", 0.4326, 0.7946, 0.9197], ["O", 0.4948, 0.2819, 0.7625], ["O", 0.0815, 0.7502, 0.8069], ["Y", 0.6103, 0.2887, 0.851], ["O", 0.517, 0.3707, 0.7107], ["Y", 0.7677, 0.1177, 0.7464], ["O", 0.8644, 0.5499, 0.8677], ["O", 0.1038, 0.4603, 0.7165], ["O", 0.6966, 0.9881, 0.9153], ["O", 0.459, 0.1713, 0.8148], ["O", 0.6514, 0.8153, 0.6541], ["O", 0.3487, 0.6919, 0.77], ["Si", 0.6819, 0.1887, 0.9482], ["O", 0.3566, 0.6244, 0.9628], ["Y", 0.8616, 0.9444, 0.6888], ["Si", 0.1007, 0.3881, 0.8298], ["Si", 0.877, 0.663, 0.9321], ["O", 0.2959, 0.3309, 0.7437], ["O", 0.0024, 0.3745, 0.9096], ["O", 0.0291, 0.798, 0.9255], ["Y", 0.323, 0.0639, 0.7255], ["O", 0.1846, 0.8583, 0.7051], ["O", 0.6298, 0.2896, 0.9634], ["Y", 0.0824, 0.6897, 0.8507], ["Y", 0.1433, 0.1944, 0.9298], ["O", 0.7889, 0.9399, 0.8499], ["O", 0.8821, 0.3576, 0.7533], ["Si", 0.5654, 0.8996, 0.9369], ["O", 0.6252, 0.7713, 0.8103], ["O", 0.5896, 0.9042, 0.7575], ["O", 0.6044, 0.4439, 0.8841], ["O", 0.818, 0.693, 0.9611], ["Si", 0.9639, 0.4681, 0.7277], ["Y", 0.3328, 0.6214, 0.8895], ["Si", 0.0131, 0.4971, 0.9293], ["Y", 0.6946, 0.7618, 0.7648], ["O", 0.9566, 0.0777, 0.9011], ["O", 0.3287, 0.4421, 0.9173], ["O", 0.1089, 0.108, 0.6949], ["O", 0.1886, 0.8217, 0.6469], ["O", 0.8354, 0.1914, 0.6462], ["O", 0.3703, 0.6851, 0.6477], ["O", 0.6944, 0.3939, 0.8052], ["Y", 0.3582, 0.8614, 0.6768], ["O", 0.8497, 0.9204, 0.7351], ["O", 0.4918, 0.0462, 0.7043], ["O", 0.2933, 0.1473, 0.6497], ["O", 0.7087, 0.1679, 0.8503], ["O", 0.1538, 0.286, 0.6498], ["O", 0.838, 0.6433, 0.6463], ["Y", 0.0122, 0.6825, 0.6736], ["O", 0.6518, 0.339, 0.6505], ["O", 0.6764, 0.2256, 0.9148], ["O", 0.4561, 0.6759, 0.6976], ["O", 0.995, 0.0266, 0.9597], ["Si", 0.1826, 0.8054, 0.9288], ["O", 0.204, 0.1202, 0.8914], ["Y", 0.9936, 0.813, 0.7388], ["O", 0.2806, 0.9296, 0.9075], ["Si", 0.3492, 0.4842, 0.9514], ["O", 0.4444, 0.1585, 0.8817], ["O", 0.6423, 0.1567, 0.7801], ["O", 0.5504, 0.0216, 0.9574], ["Si", 0.5755, 0.2516, 0.7893], ["O", 0.046, 0.501, 0.9628], ["Si", 0.4653, 0.3883, 0.7423], ["Y", 0.0057, 0.3341, 0.6741], ["O", 0.8208, 0.1989, 0.9616], ["O", 0.8729, 0.5174, 0.929], ["O", 0.006, 0.0064, 0.6469], ["Si", 0.2835, 0.035, 0.8823], ["O", 0.3565, 0.9435, 0.7613], ["O", 0.5258, 0.5518, 0.7511], ["O", 0.8717, 0.4446, 0.6979], ["O", 0.7449, 0.6831, 0.8503], ["Si", 0.1511, 0.1387, 0.661], ["Y", 0.6991, 0.0372, 0.8146], ["Y", 0.5053, 0.303, 0.9238], ["O", 0.3257, 0.18, 0.9539], ["Si", 0.4396, 0.8662, 0.7719], ["O", 0.1578, 0.3754, 0.7978], ["Y", 0.8307, 0.9036, 0.9295], ["Y", 0.3728, 0.6646, 0.8208], ["O", 0.0125, 0.6185, 0.7424], ["Y", 0.0983, 0.1739, 0.7759], ["O", 0.0266, 0.4856, 0.8258], ["O", 0.8293, 0.1384, 0.7005], ["O", 0.7829, 0.685, 0.9067], ["O", 0.6441, 0.8419, 0.9595]]}, "structure_after_r2scan": {"lattice_angstrom": [[9.567, 5.524, 0.0], [-9.567, 5.524, 0.0], [0.0, 0.0, 46.09]], "sites_fractional": [["Ga", 0.0043, 0.5015, 0.6094], ["Ga", 0.1707, 0.8344, 0.608], ["Ga", 0.9976, 0.9967, 0.6065], ["Ga", 0.1655, 0.328, 0.6083], ["Ga", 0.3333, 0.6688, 0.6078], ["Ga", 0.3309, 0.1643, 0.6099], ["Ga", 0.5008, 0.5035, 0.6102], ["Ga", 0.6664, 0.8341, 0.6107], ["Ga", 0.5024, 0.0022, 0.6075], ["Ga", 0.6675, 0.3364, 0.6103], ["Ga", 0.8351, 0.6635, 0.6076], ["Ga", 0.833, 0.1706, 0.6076], ["N", 0.1689, 0.667, 0.5939], ["N", 0.3355, 0.003, 0.5945], ["N", 0.166, 0.1643, 0.5938], ["N", 0.3326, 0.4985, 0.5961], ["N", 0.5029, 0.834, 0.5946], ["N", 0.4978, 0.3354, 0.5967], ["N", 0.6672, 0.6683, 0.5956], ["N", 0.8298, 0.9987, 0.5955], ["N", 0.6663, 0.171, 0.5942], ["N", 0.8352, 0.4963, 0.5945], ["N", 0.0015, 0.8321, 0.5944], ["N", 0.0041, 0.3347, 0.5945], ["Ga", 0.1666, 0.6663, 0.5522], ["Ga", 0.3336, 0.0007, 0.5525], ["Ga", 0.1672, 0.1667, 0.5521], ["Ga", 0.3333, 0.4996, 0.5529], ["Ga", 0.501, 0.8337, 0.5525], ["Ga", 0.4998, 0.3336, 0.5535], ["Ga", 0.6666, 0.6672, 0.553], ["Ga", 0.8319, 0.9994, 0.5527], ["Ga", 0.6665, 0.1679, 0.5524], ["Ga", 0.8336, 0.4986, 0.5526], ["Ga", 0.0004, 0.8329, 0.5522], ["Ga", 0.0009, 0.3341, 0.5525], ["N", 0.0, 0.5, 0.5385], ["N", 0.1667, 0.8333, 0.5385], ["N", 0.0, 0.0, 0.5385], ["N", 0.1667, 0.3333, 0.5385], ["N", 0.3333, 0.6667, 0.5385], ["N", 0.3333, 0.1667, 0.5385], ["N", 0.5, 0.5, 0.5385], ["N", 0.6667, 0.8333, 0.5385], ["N", 0.5, 0.0, 0.5385], ["N", 0.6667, 0.3333, 0.5385], ["N", 0.8333, 0.6667, 0.5385], ["N", 0.8333, 0.1667, 0.5385], ["Ga", 0.0, 0.5, 0.4961], ["Ga", 0.1667, 0.8333, 0.4961], ["Ga", 0.0, 0.0, 0.4961], ["Ga", 0.1667, 0.3333, 0.4961], ["Ga", 0.3333, 0.6667, 0.4961], ["Ga", 0.3333, 0.1667, 0.4961], ["Ga", 0.5, 0.5, 0.4961], ["Ga", 0.6667, 0.8333, 0.4961], ["Ga", 0.5, 0.0, 0.4961], ["Ga", 0.6667, 0.3333, 0.4961], ["Ga", 0.8333, 0.6667, 0.4961], ["Ga", 0.8333, 0.1667, 0.4961], ["N", 0.1667, 0.6667, 0.4822], ["N", 0.3333, 1.0, 0.4822], ["N", 0.1667, 0.1667, 0.4822], ["N", 0.3333, 0.5, 0.4822], ["N", 0.5, 0.8333, 0.4822], ["N", 0.5, 0.3333, 0.4822], ["N", 0.6667, 0.6667, 0.4822], ["N", 0.8333, 1.0, 0.4822], ["N", 0.6667, 0.1667, 0.4822], ["N", 0.8333, 0.5, 0.4822], ["N", 0.0, 0.8333, 0.4822], ["N", 1.0, 0.3333, 0.4822], ["Ga", 0.1667, 0.6667, 0.4397], ["Ga", 0.3333, 1.0, 0.4397], ["Ga", 0.1667, 0.1667, 0.4397], ["Ga", 0.3333, 0.5, 0.4397], ["Ga", 0.5, 0.8333, 0.4397], ["Ga", 0.5, 0.3333, 0.4397], ["Ga", 0.6667, 0.6667, 0.4397], ["Ga", 0.8333, 1.0, 0.4397], ["Ga", 0.6667, 0.1667, 0.4397], ["Ga", 0.8333, 0.5, 0.4397], ["Ga", 0.0, 0.8333, 0.4397], ["Ga", 1.0, 0.3333, 0.4397], ["N", 0.0, 0.5, 0.4258], ["N", 0.1667, 0.8333, 0.4258], ["N", 0.0, 0.0, 0.4258], ["N", 0.1667, 0.3333, 0.4258], ["N", 0.3333, 0.6667, 0.4258], ["N", 0.3333, 0.1667, 0.4258], ["N", 0.5, 0.5, 0.4258], ["N", 0.6667, 0.8333, 0.4258], ["N", 0.5, 0.0, 0.4258], ["N", 0.6667, 0.3333, 0.4258], ["N", 0.8333, 0.6667, 0.4258], ["N", 0.8333, 0.1667, 0.4258], ["Ga", 0.0, 0.5, 0.3834], ["Ga", 0.1667, 0.8333, 0.3834], ["Ga", 0.0, 0.0, 0.3834], ["Ga", 0.1667, 0.3333, 0.3834], ["Ga", 0.3333, 0.6667, 0.3834], ["Ga", 0.3333, 0.1667, 0.3834], ["Ga", 0.5, 0.5, 0.3834], ["Ga", 0.6667, 0.8333, 0.3834], ["Ga", 0.5, 0.0, 0.3834], ["Ga", 0.6667, 0.3333, 0.3834], ["Ga", 0.8333, 0.6667, 0.3834], ["Ga", 0.8333, 0.1667, 0.3834], ["N", 0.1667, 0.6667, 0.3695], ["N", 0.3333, 1.0, 0.3695], ["N", 0.1667, 0.1667, 0.3695], ["N", 0.3333, 0.5, 0.3695], ["N", 0.5, 0.8333, 0.3695], ["N", 0.5, 0.3333, 0.3695], ["N", 0.6667, 0.6667, 0.3695], ["N", 0.8333, 1.0, 0.3695], ["N", 0.6667, 0.1667, 0.3695], ["N", 0.8333, 0.5, 0.3695], ["N", 0.0, 0.8333, 0.3695], ["N", 1.0, 0.3333, 0.3695], ["H", 0.3333, 1.0, 0.3473], ["H", 0.1667, 0.1667, 0.3473], ["H", 0.3333, 0.5, 0.3473], ["H", 0.5, 0.8333, 0.3473], ["H", 0.6667, 0.6667, 0.3473], ["H", 0.6667, 0.1667, 0.3473], ["H", 0.8333, 0.5, 0.3473], ["H", 0.0, 0.8333, 0.3473], ["H", 1.0, 0.3333, 0.3473], ["Ga", 0.0033, 0.4987, 0.0006], ["Ga", 0.1728, 0.8326, 0.9994], ["Ga", 0.0005, 0.003, 0.9988], ["Ga", 0.1684, 0.3339, 0.0037], ["Ga", 0.33, 0.6598, 0.0001], ["Ga", 0.3319, 0.1705, 0.9945], ["Ga", 0.5019, 0.499, 0.0016], ["Ga", 0.6606, 0.8324, 0.9998], ["Ga", 0.5001, 0.0009, 0.0004], ["Ga", 0.6623, 0.331, 0.0024], ["Ga", 0.8336, 0.6698, 0.0006], ["Ga", 0.834, 0.1691, 0.0006], ["N", 0.1679, 0.6658, 0.0146], ["N", 0.3358, 0.0061, 0.012], ["N", 0.1678, 0.1641, 0.0137], ["N", 0.3367, 0.4997, 0.0164], ["N", 0.4951, 0.8326, 0.0134], ["N", 0.4961, 0.3302, 0.0141], ["N", 0.6669, 0.6694, 0.0139], ["N", 0.8304, 0.9988, 0.0131], ["N", 0.6656, 0.165, 0.015], ["N", 0.8336, 0.5006, 0.0127], ["N", 0.0045, 0.8356, 0.0124], ["N", 0.9995, 0.3316, 0.0151], ["Ga", 0.1674, 0.6669, 0.0564], ["Ga", 0.334, 0.0022, 0.0552], ["Ga", 0.1677, 0.1657, 0.0559], ["Ga", 0.3341, 0.5005, 0.0574], ["Ga", 0.499, 0.8331, 0.0561], ["Ga", 0.4978, 0.3318, 0.0562], ["Ga", 0.6663, 0.6671, 0.0564], ["Ga", 0.8333, 1.0, 0.0558], ["Ga", 0.6665, 0.1659, 0.0569], ["Ga", 0.8338, 0.5003, 0.0561], ["Ga", 0.0015, 0.8344, 0.0556], ["Ga", 0.9998, 0.333, 0.0569], ["N", 0.0, 0.5, 0.0702], ["N", 0.1667, 0.8333, 0.0702], ["N", 0.0, 0.0, 0.0702], ["N", 0.1667, 0.3333, 0.0702], ["N", 0.3333, 0.6667, 0.0702], ["N", 0.3333, 0.1667, 0.0702], ["N", 0.5, 0.5, 0.0702], ["N", 0.6667, 0.8333, 0.0702], ["N", 0.5, 0.0, 0.0702], ["N", 0.6667, 0.3333, 0.0702], ["N", 0.8333, 0.6667, 0.0702], ["N", 0.8333, 0.1667, 0.0702], ["Ga", 0.0, 0.5, 0.1127], ["Ga", 0.1667, 0.8333, 0.1127], ["Ga", 0.0, 0.0, 0.1127], ["Ga", 0.1667, 0.3333, 0.1127], ["Ga", 0.3333, 0.6667, 0.1127], ["Ga", 0.3333, 0.1667, 0.1127], ["Ga", 0.5, 0.5, 0.1127], ["Ga", 0.6667, 0.8333, 0.1127], ["Ga", 0.5, 0.0, 0.1127], ["Ga", 0.6667, 0.3333, 0.1127], ["Ga", 0.8333, 0.6667, 0.1127], ["Ga", 0.8333, 0.1667, 0.1127], ["N", 0.1667, 0.6667, 0.1266], ["N", 0.3333, 1.0, 0.1266], ["N", 0.1667, 0.1667, 0.1266], ["N", 0.3333, 0.5, 0.1266], ["N", 0.5, 0.8333, 0.1266], ["N", 0.5, 0.3333, 0.1266], ["N", 0.6667, 0.6667, 0.1266], ["N", 0.8333, 1.0, 0.1266], ["N", 0.6667, 0.1667, 0.1266], ["N", 0.8333, 0.5, 0.1266], ["N", 0.0, 0.8333, 0.1266], ["N", 1.0, 0.3333, 0.1266], ["Ga", 0.1667, 0.6667, 0.1691], ["Ga", 0.3333, 1.0, 0.1691], ["Ga", 0.1667, 0.1667, 0.1691], ["Ga", 0.3333, 0.5, 0.1691], ["Ga", 0.5, 0.8333, 0.1691], ["Ga", 0.5, 0.3333, 0.1691], ["Ga", 0.6667, 0.6667, 0.1691], ["Ga", 0.8333, 1.0, 0.1691], ["Ga", 0.6667, 0.1667, 0.1691], ["Ga", 0.8333, 0.5, 0.1691], ["Ga", 0.0, 0.8333, 0.1691], ["Ga", 1.0, 0.3333, 0.1691], ["N", 0.0, 0.5, 0.1829], ["N", 0.1667, 0.8333, 0.1829], ["N", 0.0, 0.0, 0.1829], ["N", 0.1667, 0.3333, 0.1829], ["N", 0.3333, 0.6667, 0.1829], ["N", 0.3333, 0.1667, 0.1829], ["N", 0.5, 0.5, 0.1829], ["N", 0.6667, 0.8333, 0.1829], ["N", 0.5, 0.0, 0.1829], ["N", 0.6667, 0.3333, 0.1829], ["N", 0.8333, 0.6667, 0.1829], ["N", 0.8333, 0.1667, 0.1829], ["Ga", 0.0, 0.5, 0.2254], ["Ga", 0.1667, 0.8333, 0.2254], ["Ga", 0.0, 0.0, 0.2254], ["Ga", 0.1667, 0.3333, 0.2254], ["Ga", 0.3333, 0.6667, 0.2254], ["Ga", 0.3333, 0.1667, 0.2254], ["Ga", 0.5, 0.5, 0.2254], ["Ga", 0.6667, 0.8333, 0.2254], ["Ga", 0.5, 0.0, 0.2254], ["Ga", 0.6667, 0.3333, 0.2254], ["Ga", 0.8333, 0.6667, 0.2254], ["Ga", 0.8333, 0.1667, 0.2254], ["N", 0.1667, 0.6667, 0.2393], ["N", 0.3333, 1.0, 0.2393], ["N", 0.1667, 0.1667, 0.2393], ["N", 0.3333, 0.5, 0.2393], ["N", 0.5, 0.8333, 0.2393], ["N", 0.5, 0.3333, 0.2393], ["N", 0.6667, 0.6667, 0.2393], ["N", 0.8333, 1.0, 0.2393], ["N", 0.6667, 0.1667, 0.2393], ["N", 0.8333, 0.5, 0.2393], ["N", 0.0, 0.8333, 0.2393], ["N", 1.0, 0.3333, 0.2393], ["H", 0.3333, 1.0, 0.2614], ["H", 0.1667, 0.1667, 0.2614], ["H", 0.3333, 0.5, 0.2614], ["H", 0.5, 0.8333, 0.2614], ["H", 0.6667, 0.6667, 0.2614], ["H", 0.6667, 0.1667, 0.2614], ["H", 0.8333, 0.5, 0.2614], ["H", 0.0, 0.8333, 0.2614], ["H", 1.0, 0.3333, 0.2614], ["O", 0.8378, 0.6936, 0.772], ["Y", 0.6761, 0.5117, 0.6788], ["Y", 0.0344, 0.0629, 0.8552], ["Y", 0.2391, 0.9743, 0.8028], ["Y", 0.6603, 0.1738, 0.6744], ["O", 0.5114, 0.0072, 0.6469], ["O", 0.141, 0.6467, 0.9145], ["O", 0.9991, 0.2395, 0.8474], ["O", 0.2434, 0.473, 0.8497], ["O", 0.1292, 0.089, 0.8141], ["O", 0.8575, 0.7301, 0.6987], ["Y", 0.3182, 0.5475, 0.7353], ["O", 0.1891, 0.9405, 0.855], ["O", 0.5221, 0.7098, 0.8614], ["Y", 0.9112, 0.549, 0.7877], ["Si", 0.6696, 0.7789, 0.8446], ["Si", 0.744, 0.5865, 0.8765], ["O", 0.8671, 0.092, 0.7838], ["O", 0.455, 0.8919, 0.8075], ["Y", 0.8316, 0.1802, 0.8872], ["O", 0.1563, 0.0156, 0.7593], ["O", 0.4874, 0.4777, 0.9612], ["O", 0.511, 0.5429, 0.652], ["O", 0.2245, 0.825, 0.9619], ["O", 0.2815, 0.725, 0.8556], ["Si", 0.4974, 0.678, 0.6635], ["O", 0.0334, 0.5119, 0.6487], ["O", 0.2015, 0.3514, 0.9647], ["O", 0.429, 0.7944, 0.9199], ["O", 0.492, 0.2827, 0.7623], ["O", 0.0791, 0.7502, 0.807], ["Y", 0.6092, 0.2919, 0.8508], ["O", 0.5146, 0.3706, 0.7104], ["Y", 0.7642, 0.1187, 0.7465], ["O", 0.8579, 0.5464, 0.8669], ["O", 0.1024, 0.4647, 0.7162], ["O", 0.6934, 0.9863, 0.9152], ["O", 0.456, 0.1729, 0.8147], ["O", 0.6502, 0.8162, 0.6537], ["O", 0.3457, 0.6913, 0.7702], ["Si", 0.6805, 0.1888, 0.9479], ["O", 0.3532, 0.6229, 0.9626], ["Y", 0.8598, 0.9475, 0.689], ["Si", 0.1003, 0.3879, 0.8301], ["Si", 0.8769, 0.6623, 0.9318], ["O", 0.2941, 0.3329, 0.7433], ["O", 0.0003, 0.3717, 0.9097], ["O", 0.0294, 0.7961, 0.9253], ["Y", 0.3228, 0.0652, 0.7262], ["O", 0.1829, 0.8621, 0.705], ["O", 0.6284, 0.2898, 0.963], ["Y", 0.0789, 0.6881, 0.8505], ["Y", 0.1395, 0.1949, 0.9294], ["O", 0.7854, 0.9425, 0.8503], ["O", 0.8799, 0.3582, 0.753], ["Si", 0.563, 0.8988, 0.9368], ["O", 0.6229, 0.7722, 0.8106], ["O", 0.586, 0.9047, 0.7577], ["O", 0.6, 0.4458, 0.8842], ["O", 0.8183, 0.6913, 0.961], ["Si", 0.9613, 0.4699, 0.7277], ["Y", 0.331, 0.6208, 0.8893], ["Si", 0.0111, 0.4954, 0.929], ["Y", 0.6928, 0.7636, 0.7651], ["O", 0.9538, 0.0761, 0.9011], ["O", 0.3268, 0.4408, 0.9172], ["O", 0.1044, 0.111, 0.6947], ["O", 0.186, 0.8221, 0.6468], ["O", 0.8332, 0.1931, 0.6463], ["O", 0.3695, 0.6874, 0.6478], ["O", 0.6917, 0.395, 0.8049], ["Y", 0.3563, 0.8653, 0.6767], ["O", 0.8476, 0.9212, 0.7351], ["O", 0.4896, 0.0482, 0.7043], ["O", 0.2894, 0.1477, 0.6495], ["O", 0.7082, 0.1723, 0.8499], ["O", 0.1506, 0.2869, 0.6493], ["O", 0.8376, 0.6442, 0.6463], ["Y", 0.0108, 0.6835, 0.6739], ["O", 0.651, 0.3414, 0.6503], ["O", 0.674, 0.2241, 0.9145], ["O", 0.4575, 0.6753, 0.6976], ["O", 0.9927, 0.0258, 0.9595], ["Si", 0.1831, 0.8038, 0.9286], ["O", 0.2026, 0.1196, 0.8917], ["Y", 0.9912, 0.8155, 0.7388], ["O", 0.2806, 0.929, 0.9074], ["Si", 0.3471, 0.483, 0.9513], ["O", 0.4423, 0.1588, 0.8813], ["O", 0.6381, 0.157, 0.7799], ["O", 0.5491, 0.0216, 0.9574], ["Si", 0.5721, 0.2525, 0.7892], ["O", 0.0426, 0.5005, 0.9627], ["Si", 0.4631, 0.3892, 0.7419], ["Y", 0.0033, 0.3345, 0.6744], ["O", 0.8192, 0.1992, 0.9614], ["O", 0.8714, 0.5162, 0.928], ["O", 0.0031, 0.0076, 0.6467], ["Si", 0.2817, 0.0344, 0.8824], ["O", 0.3527, 0.9422, 0.7615], ["O", 0.525, 0.5531, 0.7507], ["O", 0.8686, 0.4454, 0.6978], ["O", 0.7431, 0.6858, 0.8507], ["Si", 0.1477, 0.1402, 0.6609], ["Y", 0.695, 0.0384, 0.8146], ["Y", 0.501, 0.3004, 0.9234], ["O", 0.3239, 0.1801, 0.954], ["Si", 0.436, 0.8655, 0.7722], ["O", 0.1566, 0.374, 0.7981], ["Y", 0.8288, 0.903, 0.9293], ["Y", 0.3696, 0.6639, 0.821], ["O", 0.0087, 0.6201, 0.7422], ["Y", 0.0949, 0.1733, 0.7761], ["O", 0.0282, 0.4869, 0.8259], ["O", 0.8263, 0.1394, 0.7006], ["O", 0.7839, 0.686, 0.9066], ["O", 0.6421, 0.8407, 0.9594]]}, "definitions": "The barrier for holes is the channel's valence edge less the insulator's, and that for electrons is the insulator's conduction edge less the channel's. By our own rule, the glass's valence edge passes over one filled level for every 20 anions, which in oxides usually puts it 0.2 to 0.7 eV under the highest, and with nitrogen can put it further. Its conduction edge passes over up to as many empty levels that are spread over fewer than ten atoms.", "run_times": ["r²SCAN and HSE06 on the channel's crystal (4 atoms): 11 s on 16 vCPUs (Intel Xeon).", "melt, quench and vibrations of the glass with PET-MAD, 6 runs (108 atoms): 786 to 2,354 s each on 4 vCPUs (AMD EPYC, Intel Xeon).", "r²SCAN relaxation of the glass in the DFT code, 6 runs (108 atoms): 112 to 362 s each on 16 vCPUs (AMD EPYC, Intel Xeon).", "levels of the glass in the DFT code, once with HSE06 and twice with dielectric-dependent PBE0, 6 runs (108 atoms): 221 to 355 s each on 16 vCPUs (AMD EPYC, Intel Xeon).", "melt and quench of the insulator on the channel with PET-MAD, 10 runs (285 atoms): 1,086 to 1,793 s each on 16 vCPUs (AMD EPYC).", "r²SCAN relaxation of the stack in the DFT code, 10 runs (375 atoms): 290 to 603 s each on 16 vCPUs (AMD EPYC, Intel Xeon)."]}